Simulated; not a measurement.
{"formula": "Ru2TiGe", "space_group": "Fm-3m", "property": "refractive index and optical absorption", "method": {"name": "r²SCAN by independent particles, moved to HSE06's gap, without excitons, local fields, phonons or spin–orbit coupling", "program": "dft", "known_error": "In our test on pyrite, in which so large a shift was set by d levels, this method put the edge of absorption over 1 eV too high."}, "notes": ["The onsets share the error of HSE06's gap. In our tests on 13 compounds of Ru, Rh or Os without moments, to which it gave under 2.3 eV, HSE06's gap was always wider than the measured one, by 0.35 eV on average.", "The remaining notes are on the crystal's structure and ground state.", "In an intermetallic compound, boride, carbide or silicide of a transition metal, the gap in r²SCAN can be too wide as well as too narrow."], "caution": "Some of these results are doubtful; see the notes after them.", "values": {"refractive_index_at_long_wavelengths": 4.9, "electronic_permittivity": 24.0, "refractive_index_at_589_nm": 6.09, "abbe_number": null, "onset_of_direct_absorption_at_1_per_μm_eV": 0.92, "onset_above_band_gap_eV": 0.22, "onset_of_direct_absorption_at_10_per_μm_eV": 1.86, "direct_absorption_at_589_nm_per_μm": 26, "efficiency_of_an_ideal_solar_cell_0.5_μm_thick_by_direct_absorption_percent": 19.7}, "structure": {"cell": {"a": 6.039}, "sites": [["Ru", "8c", 0.25, 0.25, 0.25], ["Ti", "4a", 0, 0, 0], ["Ge", "4b", 0.5, 0.5, 0.5]], "relaxed_in": "r²SCAN", "starting_structure": "a calculated one from the Materials Cloud three-dimensional crystals database, as copied in the data set Massive Atomic Diversity"}, "ground_state": {"method": "r²SCAN", "program": "dft", "energy_above_hull_meV_per_atom": 0, "magnetic_order": "none"}, "notes_on_the_results": {"notes": ["The shift to HSE06's gap, of 0.52 eV, is probably set by d or f levels. It would then be false for the other transitions, and this spectrum far from the real one.", "Every transition is moved up by 0.52 eV, which makes the least direct gap 0.92 eV, as in HSE06. The band gap in HSE06 is 0.69 eV, and without phonons nothing is absorbed between the two.", "The transition across r²SCAN's least direct gap, at Γ, is allowed: its Kane energy 2|p|²/m is 2.5 eV, as a mean over polarisations. Several states lie at each end, and the Kane energy is summed over those at one end.", "Up to 8 eV, the mean ε₂, smoothed, has peaks of 33 at 3.1 eV, 38 at 3.8 eV and 17 at 5.6 eV.", "Light of 589 nm lies above the direct gap, so the index there is the real part of a complex one, which we haven't tested and which can change fast with the wavelength. The index rises by 0.4518 from 656 to 486 nm, for an Abbe number of 11.2, which doesn't count, since the crystal absorbs at or near those wavelengths.", "Sunlight (AM1.5G) offers 60.8 mA/cm² above the band gap of 0.69 eV, of which a film 500 nm thick on a mirror, with no reflection at its front, absorbs 51.8. With only the radiative loss of a perfect absorber with that gap, a film's efficiency would be 19.7%. That is as uncertain as the absorption near the edge.", "The shift exceeds the gap that it corrects, so the strength of the absorption near the edge is uncertain."]}, "run_times": {"this_property": ["HSE06 single point with band energies, 2 runs (4 atoms, 7×7×7 k-mesh, bands at 2 k-points): 14 to 42 s each on 16 vCPUs (AMD EPYC).", "r²SCAN single point with independent-particle optics, 2 runs (4 atoms, 10×10×10 k-mesh): 11 s (1 k-point for the optics, 21 empty bands) and 80 s (28 empty bands) on 4 vCPUs (AMD EPYC).", "Together these used 21 vCPU-minutes."]}}